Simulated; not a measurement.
{"formula": "C2H8Br3CuNO", "space_group": "P-1", "property": "lattice thermal conductivity", "of": {"temperature_K": 300}, "method": {"name": "the phonons' Boltzmann equation with three-phonon, four-phonon and isotope scattering but none by spins, and wave-like tunnelling between branches, on forces from r²SCAN+rVV10", "program": "The DFT code, phono3py 4.13 and FourPhonon 1.3, with our own scripts for the force constants", "known_error": "In our tests near 300 K, some in PBEsol, crystals that were too anharmonic for this method or had imaginary modes came out at 0.3 to 4 times the measured value."}, "notes": ["The crystal is taken as perfectly ordered, and any mixing of its elements on one kind of site, as in a solid solution, would usually lower the conductivity, and greatly if their masses differ widely.", "The forces are those of the antiferromagnetic state that was calculated, at 0 K. Heat that the spins carry is left out, and so is their scattering of phonons. That scattering would lower the lattice's part, above all where the spins are disordered. In our test at 300 K, MnF₂, MnO and MnTe, and NiO and Fe₂O₃ with a U, came out at 0.7 to 1.4 times their measured conductivities, but Cr₂O₃ at 3.4 times.", "An element's sites are numbered in the order in which the structure lists them.", "Wavevectors q are in the reciprocal axes of the conventional cell.", "The remaining notes are on the crystal's structure and ground state.", "r²SCAN binds monovalent Cu in halides too weakly against divalent Cu and the metal, by 0.3 to 0.5 eV for each Cu atom in our tests against measurement. So it makes the real CuCl, CuBr and CuI unstable, and halides with less Cu too stable.", "Without a U, the gap in r²SCAN+rVV10 of a compound with moments on an open d shell can be several times too narrow.", "r²SCAN+rVV10 can choose the wrong magnetic order, or give one to a crystal that really has none."], "caution": "Some of these results are doubtful; see the notes after them.", "values": {"conductivity_W_per_m_K": null}, "structure": {"cell": {"a": 6.387, "b": 8.044, "c": 8.728, "alpha": 67.7, "beta": 79.31, "gamma": 78.27}, "sites": [["N", "2i", 0.2257, 0.2517, 0.4934], ["H", "2i", 0.0557, 0.3572, 0.2072], ["H", "2i", 0.1072, 0.3211, 0.5538], ["H", "2i", 0.1337, 0.3703, 0.7833], ["H", "2i", 0.1648, 0.1483, 0.4828], ["H", "2i", 0.2086, 0.5367, 0.0912], ["H", "2i", 0.3487, 0.1929, 0.5674], ["H", "2i", 0.3808, 0.4761, 0.3472], ["H", "2i", 0.4383, 0.2926, 0.2724], ["Cu", "2i", 0.239, 0.9283, 0.1096], ["C", "2i", 0.1361, 0.4609, 0.216], ["C", "2i", 0.3117, 0.3739, 0.3271], ["O", "2i", 0.0144, 0.4202, 0.7158], ["Br", "2i", 0.1282, 0.9114, 0.8604], ["Br", "2i", 0.2789, 0.874, 0.3949], ["Br", "2i", 0.4185, 0.2493, 0.9419]], "relaxed_in": "r²SCAN+rVV10", "starting_structure": "a calculated one from the Materials Project"}, "ground_state": {"method": "r²SCAN+rVV10", "program": "dft", "energy_above_hull_meV_per_atom": 91, "magnetic_order": "antiferromagnetic"}, "notes_on_the_results": {"notes": ["The conductivity isn't settled, since at 300 K the calculated widths of its phonons are on average 76.6% of their frequencies, counting none as over 100%, and we trust this perturbation theory only up to 8%. Without four-phonon scattering, whose calculated rates are unsure once they are so high, the mean width would be 10.3%. The fitted force constants give no imaginary phonon.", "Much of the heat would pass by tunnelling between modes, which this method overestimates in a crystal of weakly bound layers, chains or molecules. The solution itself came to 2.80 W/(m K), as a mean over directions. That and the figures below may be far off, and count as no values. In our tests, crystals that were too anharmonic mostly came out at 0.4 to 0.9 times their measured conductivities, but CuI at 4 times. The force constants were fitted to the forces in 70 randomly displaced supercells, with Born charges found by perturbation theory with PBEsol+U, on the crystal as relaxed in that, with a U of 7 eV on Cu.", "By direction, the solution came to 2.68 W/(m K) along a, 3.63 along b and 2.72 along c, and its principal values are 1.84, 2.75 and 3.80. The lowest lies 35° from the normal to a and b. The lowest isn't settled, since much of it is tunnelling between modes, which this method overestimates across weakly bound layers or chains. The middle principal value, 2.75, may be too high, since 100% of it is tunnelling between modes, which this method overestimates across weakly bound chains or molecules.", "The heat capacity is 1.58 MJ/(m³ K). In displacements as large as classical thermal motion's, the cubic forces are 14% of the harmonic ones. The strongest bonds set that figure, which says little of a loosely held atom. Over all the modes, most of which carry little heat, the phonons' widths are on average 76.6% of their frequencies, and would be 10.3% without four-phonon scattering. Four-phonon collisions make 86% of the scattering of those that carry the heat.", "Half of the heat is carried by phonons below 23 cm⁻¹, and nine tenths below 101, in a spectrum that reaches 3528 and whose widest gap runs from 1659 to 2997. Half is carried by free paths of over 0.21 nm, in modes that hold 0.74% of the heat capacity. Half is carried by phonons that are faster than 1.3 km/s, and half by those that live longer than 0.20 ps. These medians follow whichever modes still carry the heat, so more scattering can raise them.", "By frequency, in steps of 25 cm⁻¹ from zero, the shares of the heat are 51, 11, 13, 15, 3, 1, 1, 0 and 2%, with 3% above 225. By branch, counted from the lowest at each wavevector, the first 6 carry 29, 29, 2, 1, 0 and 1%, and the other 90 together 38%.", "These are the 8 modes with the largest shares of the heat on this mesh of 175 wavevectors, each with its number of equivalent wavevectors, its frequency, speed and lifetime, and their joint share: branch 2 at q = (0, 1/5, 0), ×2, 17 cm⁻¹, 1.9 km/s, 1.2 ps, 8.8%; branch 1 at q = (0, 1/5, 1/5), ×2, 8 cm⁻¹, 1.0 km/s, 2.5 ps, 5.3%; branch 2 at q = (1/7, 0, 0), ×2, 15 cm⁻¹, 2.1 km/s, 0.64 ps, 4.8%; branch 2 at q = (1/7, 1/5, 0), ×2, 18 cm⁻¹, 1.9 km/s, 0.53 ps, 3.6%; branch 1 at q = (1/7, 1/5, 1/5), ×2, 17 cm⁻¹, 1.6 km/s, 0.65 ps, 3.4%; branch 1 at q = (1/7, 0, 0), ×2, 12 cm⁻¹, 1.7 km/s, 0.49 ps, 2.6%; branch 1 at q = (1/7, 1/5, 0), ×2, 15 cm⁻¹, 1.2 km/s, 0.87 ps, 2.4%; branch 2 at q = (0, 1/5, 1/5), ×2, 13 cm⁻¹, 1.4 km/s, 0.55 ps, 2.1%. The modes nearest Γ also stand for the longer waves that the mesh misses, so their shares, and those of the lowest frequencies, depend on the mesh. The four-phonon rates are sampled at random, so the lifetime and share of a mode that is scattered mostly that way can be far off.", "It would be 6% higher without four-phonon scattering, the same with one isotope of each element, and the same by relaxation times, which treat every collision as resisting the flow. Tunnelling between modes gives 100% of it, or 2.8 W/(m K), which is left out of the shares of the heat above. In grains of 100 nm, whose walls scatter every phonon, it is 2.80 W/(m K), or 100% as much. That includes 2.8 W/(m K) of tunnelling, which was calculated again with the walls' scattering added to the modes' widths. Of the heat in those grains, tunnelling aside, half is carried below 24 cm⁻¹ and nine tenths below 101, and the lowest three branches carry 60%. Tunnelling isn't calculated again for the mean values without four-phonon scattering and with one isotope of each element, but is held at 2.8 W/(m K).", "By the fitted force constants, the lowest optical mode at Γ is 37 cm⁻¹, with 49% of its kinetic energy on Br (23% on Br3 and 21% on Br2) and 32% on O; and the lowest mode of the waves that double the cell, at q = (0, 1/2, 1/2), is 16 cm⁻¹, with 63% of its kinetic energy on Br (23% on Br1 and 23% on Br3) and 19% on Cu. Under 40 cm⁻¹ the fit can be off by tens of cm⁻¹, and can hide a weak instability. A mode can be low because its atoms are heavy, so these shares needn't show which atom is held most loosely.", "At 300 K its phonons are strongly damped. Heat then also shifts their frequencies, which is left out, and can change the value by a third or more. The widths and the four-phonon share may be too high, and the conductivity too low, since the crystal has stiff bonds, with phonons up to 3528 cm⁻¹, and where such bonds swing, as in a molecular ion, this method can overstate four-phonon scattering. Hydrogen's zero-point motion is large, and its effect on the force constants is left out. In our test, r²SCAN gave LiH 1.5 times its measured conductivity, and NaH 3 times a pressed pellet's.", "In its harmonic spectrum, by frozen waves, a mode at Γ or on the zone's boundary is too soft, beside the calculation's noise, to be sure of its frequency or that it's real."]}, "run_times": {"this_property": ["Drawing of randomly displaced supercells: 16 s on 4 vCPUs (AMD EPYC).", "r²SCAN+rVV10 single point, 74 runs (spin-polarised): from 28 s (256 atoms, 2 k-points) to 5.8 min (320 atoms, 2×2×2 k-mesh) on 16 vCPUs, summing to 2.4 h.", "PBEsol+U single point, 3 runs (64 atoms, spin-polarised): from 12 s (12 k-points) to 67 s (4×4×4 k-mesh) on 16 vCPUs (Intel Xeon), summing to 99 s.", "PBEsol+U search for the lowest filling of the orbitals (64 atoms, 4 k-points, spin-polarised, light settings): 1.9 min on 4 vCPUs (Intel Xeon).", "PBEsol+U relaxation, 2 runs (64 atoms, spin-polarised): 71 s (48 k-points, 2 steps) and 3.5 min (36 k-points, 12 steps) on 16 vCPUs (Intel Xeon).", "PBEsol+U single point with band energies, 2 runs (64 atoms, 48 k-points, spin-polarised): 58 s (bands at 60 k-points) and 3.6 min (bands at 125 k-points) on 16 vCPUs.", "PBEsol+U DFPT permittivity and Born charges with their ground state (64 atoms, 48 k-points, 288-point k-mesh for the field's response in a reduced basis, spin-polarised): 28 min on 32 vCPUs (Intel Xeon).", "phono3py and FourPhonon, phonon Boltzmann transport with three-phonon scattering and randomly sampled four-phonon processes, after a fit of force constants to given forces (32 atoms, 175 three-phonon q-points): 39 min on 32 vCPUs (AMD EPYC).", "Together these used 77 vCPU-hours."]}}